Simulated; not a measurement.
{"formula": "Rb2Na2CeSe4", "space_group": "C2/m", "property": "relaxed structure and formation energy", "method": {"name": "r²SCAN+rVV10", "program": "dft", "known_error": "On compounds with a large volume per atom in our tests, it missed measured formation enthalpies by 0.06 eV per atom and volumes by 1.7% on average. Its competing phases and elements may have used any of our builds. Put on one zero, their energies agreed within 0.13 meV per atom in nine of ten, but about one magnetic run in fifty ended in another state."}, "notes": ["A learned potential took the relaxation's first steps, and DFT finished it. No distortion of lower symmetry was looked for, except any that an order of spins or orbitals brings, so the crystal may be unstable against one.", "The hull is built from a list of measured and predicted phases of these elements, in the same method. Most of those were relaxed by a learned potential and then loosely by DFT, which in a few left the potential's cell as it was.", "A label such as Se1 counts that element's sites, in the structure's order.", "The formation energy is relative to bcc Rb, bcc Na, fcc Ce and trigonal Se.", "Our list of phases has no other structure of this formula, so none was compared.", "r²SCAN leaves the 4f electron of trivalent Ce at the Fermi level, which can make an insulator a metal. A partly filled 4f shell has several states in r²SCAN, and a calculation can end in one that is up to 0.1 eV per atom above the lowest."], "caution": "Some of these results are doubtful; see the notes after them.", "values": {"formation_energy_eV_per_atom": -1.515, "energy_above_hull_meV_per_atom": 55, "cohesive_energy_eV_per_atom": 3.64, "band_gap_eV": 1.03, "gap_is_direct": true, "least_direct_gap_eV": 1.03, "density_g_per_cm3": 4.1, "volume_Å3_per_atom": 30.28, "magnetic_order": "none", "dimensions_of_bonding": 3, "is_polar": false, "nearest_neighbours_Å": {"Na–Se": 2.75, "Ce–Se": 2.89, "Rb–Se": 3.42}, "neighbours": {"Rb": "7 Se at 3.42 to 3.87 Å and 3 Na (1 at 3.85 and 2 at 3.89 Å)", "Na": "4 Se (3 at 2.75 and 1 at 2.88 Å) [NaSe₄ tetrahedron, angles 101 to 120°]", "Ce": "6 Se (2 at 2.89 and 4 at 2.93 Å) [CeSe₆ octahedron, angles 81 to 99°]", "Se1": "3 Na (2 at 2.75 and 1 at 2.88 Å), 1 Ce at 2.89 Å and 3 Rb (1 at 3.42 and 2 at 3.62 Å)", "Se2": "1 Na at 2.75 Å, 2 Ce at 2.93 Å and 4 Rb (2 at 3.57 and 2 at 3.87 Å)"}, "shortest_distances_of_other_pairs_Å": {"Na–Na": 3.11, "Na–Ce": 3.74}, "lowest_mixture_of_other_formulas": [{"formula": "Rb3NaCe2Se6", "space_group": "C2/m", "share_of_atoms": 0.667, "formation_energy_eV_per_atom": -1.715, "structure_is_from": "Alexandria"}, {"formula": "Na2Se", "space_group": "Fm-3m", "share_of_atoms": 0.167, "formation_energy_eV_per_atom": -1.253, "structure_is_from": "the Materials Project"}, {"formula": "RbNaSe", "space_group": "P4/nmm", "share_of_atoms": 0.167, "formation_energy_eV_per_atom": -1.309, "structure_is_by_analogy": true}], "energy_above_that_mixture_meV_per_atom": 55}, "structure": {"cell": {"a": 16.296, "b": 4.45, "c": 8.064, "beta": 111.22}, "sites": [["Rb", "4i", 0.1366, 0, 0.5588], ["Na", "4i", 0.3199, 0, 0.0228], ["Ce", "2a", 0, 0, 0], ["Se", "4i", 0.1884, 0, 0.1834], ["Se", "4i", 0.4954, 0, 0.2337]], "relaxed_in": "r²SCAN+rVV10", "before_relaxation": {"source": "a calculated one from the Alexandria database", "space_group": "C2/m", "cell": {"a": 16.574, "b": 4.511, "c": 8.275, "beta": 111.92}, "sites": [["Rb", "4i", 0.1387, 0, 0.5536], ["Na", "4i", 0.3213, 0, 0.0247], ["Ce", "2a", 0, 0, 0], ["Se", "4i", 0.1884, 0, 0.1801], ["Se", "4i", 0.4981, 0, 0.229]]}}, "notes_on_the_results": {"notes": ["Through its 4 Se, Na shares edges with 2 Na and 2 Ce, and corners with 2 Na (Na–Se–Na 108°) and 1 Ce. Through its 6 Se, Ce shares edges with 4 Na and 2 Ce, and corners with 2 Na. That count leaves out Rb.", "No moments survive from a start with parallel spins.", "The band gap is direct, at the zone-boundary point k = (1, 0, 0). The conduction bands are as low at Γ, to within 0.01 eV. Here k is in the reciprocal axes of the conventional cell.", "At its size, the gap in r²SCAN+rVV10 is typically 20 to 40% too narrow, by our tests, and can be under half the real one.", "Its Ce comes out tetravalent, with no moment, which is doubtful in a compound without N, O, F or Cl: in our tests Ce was trivalent in all 30 such compounds that had a gap and a measured structure, though most of their formulas ask for that. So the real crystal, if it exists, may have moments on Ce, and then a narrower gap or none, whatever the method's usual error."]}, "run_times": {"relaxation_and_ground_state": ["The learned potential PET-MAD, first guess at the structure, which DFT may not use (9 atoms): 11 s on 4 vCPUs (AMD EPYC).", "r²SCAN+rVV10 single point, 2 runs (9 atoms): 15 s (36 k-points, spin-polarised) and 22 s (144 k-points) on 4 vCPUs (Intel Xeon).", "r²SCAN+rVV10 relaxation (9 atoms, 80 k-points, 5 steps): 7 s on 16 vCPUs (AMD EPYC).", "r²SCAN+rVV10 single point with band energies (9 atoms, 36 k-points, bands at 85 k-points): 8 s on 16 vCPUs (AMD EPYC).", "r²SCAN+rVV10 single point with band energies (9 atoms, 36 k-points, bands at 32 k-points): 15 s on 4 vCPUs (Intel Xeon).", "Together these used 8.2 vCPU-minutes."]}}